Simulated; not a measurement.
{"material": "amorphous C₈₀Si₂₀ at 2.629 g/cm³", "family": "covalent amorphous films", "design": {"base": "C", "second": "Si", "second_percent": 20, "third": null, "third_percent": 0, "fourth": null, "fourth_percent": 0, "packing": 89}, "nominal_atomic_percent": {"C": 80.0, "Si": 20.0}, "method": "One cell of this glass, which learned potentials quenched from the melt and DFT then relaxed. One cell's values scatter about the glass's. Springs hindered gas molecules from forming while it was hot, and where there is Si they also hinder any O from bonding to C or H. The density is an input. So fast a quench leaves far more dangling bonds than a real film has, and the composition may really crystallise or unmix. VASP then calculated the cells in r²SCAN+rVV10 at one k-point, without spin. A learned potential proposes how the ions follow a strain or a field, and directions in which it slides are pinned. That can leave one cell's modulus a fifth too high. The moduli are Voigt's averages, an upper bound. Neighbours are counted within 0.4 Å of the sum of their covalent radii but not across four-membered rings, and their means are over the atoms other than hydrogen. The mean bond length averages each kind of bond's median, and leaves out bonds to hydrogen. The formation energy is from the elements' crystals and molecules, with no correction. The electrons' responses are plain r²SCAN's. The spectrum is of independent electrons on a finer mesh, with the empty bands raised by HSE06's shift. The index is at 633 nm, from ε∞ in a finite field, with that spectrum's dispersion.", "check_against_measurements": {"summary": "Against measurements on deposited films, at their measured densities, this method's mean error, and its root-mean-square error in a change, were: Young's modulus 15% high and 31% (9 cases, and 4 with no value); index 31% high and 76% (10 cases, and 7 with no value); dielectric constant κ 4% low and 23% (13 cases, and 1 with no value). Over amorphous materials of all sorts, they were 1% high and 2% for 50 bond lengths, and 1% high and 13% for 53 coordination numbers. The index did no better than predicting no change. No formation energy or thermal conductivity was compared.", "properties": {"Young's modulus": {"bar": "missed, with an error in a change of 31%, against a bar of 22% and 143% for predicting no change", "least_change_taken_as_resolved": "37%"}, "dielectric constant κ": {"bar": "missed, with an error in a change of 23%, against a bar of 15% and 40% for predicting no change", "least_change_taken_as_resolved": "27%"}, "mean bond length": {"bar": "missed, with an error in a change of 2.7% among films, against a bar of 2% and 22% for predicting no change", "least_change_taken_as_resolved": "4%"}, "mean coordination number": {"bar": "missed, with an error in a change of 13% (15% among films), against a bar of 10% and 69% for predicting no change", "least_change_taken_as_resolved": "17%"}}, "failed": {"refractive index": "an error in a change of 76%, against a bar of 3.5% and 18% for predicting no change"}}, "atoms_in_the_cell": {"C": 80, "Si": 20}, "density_g_per_cm3": 2.629, "youngs_modulus_gpa": 244.236, "mean_coordination": 3.36, "mean_bond_length_angstrom": 1.653, "formation_energy_ev_per_atom": 0.497, "pressure_gpa": 4.945, "bulk_modulus_gpa": 165.008, "shear_modulus_gpa": 97.436, "hse06_gap_between_levels_at_gamma_ev": 0.543, "failures": ["It gave no response to a field. The electrons didn't reach self-consistency."], "structure_from_the_learned_potential": {"cubic_cell_side_angstrom": 9.871, "positions_angstrom": {"C": [[8.837, 1.947, 9.283], [1.416, 6.53, 1.041], [7.563, 8.126, 8.232], [3.243, 7.21, 7.602], [6.667, 2.148, 8.424], [7.696, 8.756, 6.961], [8.163, 4.647, 1.9], [4.139, 4.425, 1.073], [7.249, 3.061, 7.446], [8.347, 8.518, 0.792], [0.876, 9.308, 9.514], [1.835, 4.653, 4.157], [7.304, 5.947, 9.35], [6.011, 3.487, 2.108], [5.002, 5.078, 0.13], [0.86, 9.143, 1.015], [7.049, 1.066, 0.915], [3.745, 3.203, 3.198], [4.476, 2.578, 7.472], [2.889, 4.159, 0.467], [8.735, 5.886, 9.702], [6.814, 6.939, 8.372], [9.443, 2.687, 8.213], [4.375, 6.394, 7.917], [3.347, 1.519, 5.016], [3.604, 0.22, 5.421], [5.222, 1.265, 3.373], [0.034, 6.237, 8.902], [9.728, 2.033, 0.482], [9.403, 8.614, 3.05], [8.597, 4.313, 3.189], [4.074, 2.031, 3.902], [5.23, 9.723, 3.735], [2.302, 2.165, 5.804], [7.216, 4.439, 5.331], [5.696, 7.668, 6.253], [4.428, 7.878, 5.428], [8.616, 3.51, 7.502], [6.298, 8.871, 3.258], [2.214, 7.585, 8.589], [1.015, 2.94, 8.481], [7.493, 1.647, 9.47], [4.171, 5.451, 8.927], [6.257, 5.303, 4.539], [6.482, 3.631, 6.44], [2.365, 3.733, 3.282], [5.273, 1.914, 8.388], [1.866, 3.266, 0.972], [1.984, 8.977, 8.623], [9.068, 5.489, 1.147], [3.422, 8.073, 6.512], [0.33, 2.4, 2.763], [6.72, 6.236, 3.629], [2.42, 0.059, 7.666], [7.235, 8.812, 4.524], [0.406, 5.88, 1.78], [0.196, 5.758, 7.514], [8.469, 8.618, 9.261], [4.446, 9.227, 4.74], [1.507, 3.075, 2.327], [4.283, 4.271, 5.638], [5.655, 6.911, 7.458], [4.839, 5.141, 4.731], [1.254, 6.727, 9.499], [2.907, 4.814, 9.091], [7.919, 3.488, 4.23], [6.413, 5.159, 0.279], [6.883, 4.373, 1.367], [7.977, 1.366, 2.122], [9.33, 1.876, 1.798], [8.417, 5.247, 5.811], [3.041, 9.407, 6.539], [1.008, 2.709, 0.066], [9.49, 8.771, 1.594], [4.599, 3.729, 2.196], [9.165, 6.28, 5.018], [6.823, 8.473, 5.915], [5.085, 3.456, 6.492], [9.604, 9.211, 8.743], [9.013, 4.823, 6.951]], "Si": [[5.568, 7.186, 2.616], [0.473, 7.225, 6.099], [1.146, 8.908, 4.117], [3.066, 7.074, 1.839], [9.473, 9.316, 6.923], [3.743, 6.521, 4.076], [6.838, 2.357, 3.268], [3.98, 1.15, 9.569], [6.634, 9.004, 1.379], [2.598, 1.944, 7.703], [8.22, 7.351, 3.912], [5.338, 1.672, 1.432], [0.831, 0.942, 5.635], [4.284, 8.847, 0.682], [0.223, 5.323, 3.588], [9.358, 2.229, 4.457], [2.382, 9.369, 2.14], [8.402, 0.19, 3.724], [1.644, 4.59, 7.806], [2.459, 4.021, 5.755]]}}, "structure_relaxed_by_dft": {"cubic_cell_side_angstrom": 9.871, "positions_angstrom": {"C": [[8.818, 1.927, 9.243], [1.387, 6.547, 1.091], [7.582, 8.109, 8.23], [3.239, 7.178, 7.598], [6.654, 2.153, 8.409], [7.72, 8.731, 6.959], [8.136, 4.64, 1.917], [4.127, 4.379, 1.022], [7.236, 3.097, 7.466], [8.351, 8.516, 0.796], [0.869, 9.329, 9.51], [1.776, 4.559, 4.177], [7.31, 5.914, 9.34], [5.99, 3.502, 2.145], [5.002, 5.02, 0.097], [0.856, 9.182, 1.018], [7.028, 1.116, 0.912], [3.707, 3.16, 3.179], [4.459, 2.609, 7.49], [2.881, 4.134, 0.413], [8.745, 5.869, 9.716], [6.828, 6.902, 8.367], [9.432, 2.684, 8.18], [4.392, 6.36, 7.896], [3.379, 1.511, 5.046], [3.648, 0.213, 5.455], [5.228, 1.262, 3.394], [0.054, 6.233, 8.936], [9.715, 2.032, 0.45], [9.413, 8.613, 3.051], [8.566, 4.309, 3.201], [4.073, 2.023, 3.922], [5.259, 9.727, 3.757], [2.308, 2.141, 5.817], [7.226, 4.452, 5.344], [5.71, 7.648, 6.25], [4.451, 7.868, 5.431], [8.602, 3.549, 7.526], [6.358, 8.916, 3.271], [2.234, 7.579, 8.632], [1.009, 2.919, 8.443], [7.479, 1.65, 9.445], [4.175, 5.401, 8.877], [6.286, 5.316, 4.521], [6.48, 3.663, 6.452], [2.332, 3.704, 3.262], [5.257, 1.918, 8.382], [1.86, 3.263, 0.926], [1.972, 8.965, 8.631], [9.052, 5.479, 1.166], [3.432, 8.049, 6.517], [0.289, 2.471, 2.735], [6.793, 6.243, 3.616], [2.377, 0.038, 7.647], [7.278, 8.806, 4.549], [0.388, 5.862, 1.81], [0.209, 5.785, 7.524], [8.459, 8.629, 9.261], [4.489, 9.225, 4.77], [1.482, 3.105, 2.277], [4.298, 4.261, 5.603], [5.672, 6.888, 7.461], [4.868, 5.137, 4.696], [1.257, 6.725, 9.548], [2.91, 4.795, 9.034], [7.906, 3.49, 4.27], [6.402, 5.127, 0.27], [6.858, 4.352, 1.375], [7.96, 1.403, 2.087], [9.299, 1.91, 1.77], [8.42, 5.261, 5.824], [3.052, 9.388, 6.543], [0.991, 2.703, 0.028], [9.497, 8.773, 1.589], [4.562, 3.682, 2.166], [9.193, 6.274, 5.021], [6.844, 8.447, 5.914], [5.082, 3.469, 6.489], [9.598, 9.218, 8.735], [8.997, 4.868, 6.979]], "Si": [[5.627, 7.227, 2.652], [0.481, 7.227, 6.109], [1.171, 8.92, 4.091], [2.897, 7.216, 1.967], [9.491, 9.307, 6.915], [3.868, 6.571, 4.007], [6.828, 2.368, 3.3], [4.012, 1.077, 9.589], [6.687, 9.082, 1.394], [2.587, 1.911, 7.71], [8.262, 7.356, 3.929], [5.318, 1.67, 1.461], [0.823, 0.968, 5.638], [4.269, 8.745, 0.734], [0.212, 5.296, 3.604], [9.347, 2.246, 4.44], [2.342, 9.577, 2.118], [8.397, 0.194, 3.695], [1.631, 4.583, 7.782], [2.466, 4.007, 5.752]]}}, "run_times": ["melt and quenches on learned NEPs in LAMMPS, and an anneal on PET-MAD-S 1.6, 6 runs (100 atoms): 5,521 to 5,740 s each on 4 vCPUs (AMD EPYC).", "r²SCAN+rVV10 relaxation in VASP, 5 runs (100 atoms): 312 to 666 s each on 16 vCPUs (AMD EPYC, Intel Xeon).", "r²SCAN response to a field in VASP, with no result, 3 runs: 44 to 2,708 s each on 16 vCPUs (AMD EPYC).", "r²SCAN+rVV10 elastic constants in VASP, 5 runs (100 atoms): 510 to 1,223 s each on 16 vCPUs (AMD EPYC).", "HSE06 levels in VASP, 4 runs (100 atoms): 52 to 89 s each on 16 vCPUs (AMD EPYC).", "r²SCAN optical spectrum in VASP, 4 runs (100 atoms): 320 to 391 s each on 16 vCPUs (AMD EPYC, Intel Xeon).", "r²SCAN response to a field in VASP (100 atoms): 2,124 s on 16 vCPUs (AMD EPYC).", "a step, with no result: 316 s on 16 vCPUs (AMD EPYC)."]}